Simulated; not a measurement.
{"formula": "Ca4TiN4", "space_group": "P-1", "property": "point defect", "of": {"defect": "N vacancy", "site": ["N", "2i", 0.0294, 0.2916, 0.8898]}, "method": {"name": "HSE06 supercell at one k-point, with the atoms held where r²SCAN left them after a search in PBEsol, and corrected for its size", "program": "VASP 6.6.1, with our DFT code for the band gap and the permittivities, and pydefect 0.10.1 for the correction", "known_error": "Seven anion vacancies' levels were 0.5 eV from measured ones on average."}, "notes": ["Only the nearest neighbours are listed, so longer bonds may be left out.", "The remaining notes are on the crystal's structure and ground state.", "The gap in r²SCAN is typically 20 to 30% too narrow, by our tests."], "caution": "Some of these results are doubtful; see the notes after them.", "structure": {"cell": {"a": 5.972, "b": 6.009, "c": 8.957, "alpha": 71.69, "beta": 79.55, "gamma": 67.97}, "sites": [["Ca", "2i", 0.2287, 0.4204, 0.3231], ["Ca", "2i", 0.2358, 0.9543, 0.1063], ["Ca", "2i", 0.2611, 0.7703, 0.5189], ["Ca", "2i", 0.2706, 0.5191, 0.9274], ["Ti", "2i", 0.284, 0.1523, 0.7435], ["N", "2i", 0.0294, 0.2916, 0.8898], ["N", "2i", 0.1186, 0.1674, 0.5718], ["N", "2i", 0.482, 0.3649, 0.696], ["N", "2i", 0.487, 0.824, 0.8639]], "relaxed_in": "r²SCAN", "starting_structure": "a measured one from the Crystallography Open Database"}, "values": {"host_band_gap_eV": 2.48, "stable_charges": [3, 1, 0], "further_charges_may_be_stable": true, "transition_levels": [{"charges": "+3/+1", "above_valence_band_eV": 0.85, "below_conduction_band_eV": 1.63}, {"charges": "+1/0", "above_valence_band_eV": 2.39, "below_conduction_band_eV": 0.09}]}, "ground_state": {"method": "r²SCAN", "program": "our DFT code", "energy_above_hull_meV_per_atom": 0, "magnetic_order": "none"}, "notes_on_the_results": {"notes": ["Charges from +3 to −1 were calculated, in a supercell of 54 atoms whose images lie 9.8 Å apart. There, at one mean-value k-point, away from Γ, VASP relaxed twelve defect structures with PBEsol, and then, with r²SCAN, the best at each charge that the defect held. A relaxation stops, often at its first step in the second functional, once it is predicted to gain under 4 meV more in the first or 8 meV in the second, and that gain is counted. One that runs out of steps may have up to 50 meV left. The size correction (after Kumagai and Oba) uses a static permittivity of 14.0 to 18.1 by axis. Of three sites it is on the one that is lowest at a charge of +3, by 0.62 and 1.16 eV in PBEsol. Its other charges were started only there, and on another site its levels may differ. Of the four sites that N has, only three were calculated.", "VASP then ran HSE06 on four of the defect's structures and on the perfect cell, with the atoms held. Those are the states that were stable in r²SCAN or might become so, and the hybrid hasn't tested any other charge. The valence-band top is the perfect cell's highest level, moved by r²SCAN's step from its k-point to the true top, and the gap of 2.5 eV is HSE06's by our DFT code.", "As the Fermi level rises through the gap, the defect's charge seems to go from +3 to +1, then 0. (+3/+1) lies 0.85 eV above the valence-band top and 1.63 eV below the conduction-band bottom. It takes more than one electron at once, but there the charge +2 lies 0.07 eV higher, so near that a negative U isn't shown. (+1/0) lies 2.39 eV above the valence-band top and 0.09 eV below the conduction-band bottom. No negative state was found to be stable in the gap.", "Counting from the valence-band top, the study from r²SCAN's energies, in the same gap, has (+3/+1) at 0.90 eV; (+1/0) at 2.30 eV.", "At a charge of +3, one N atom nearby moves 1.8 Å towards the site, and then has 2 Ti at 2.09 to 2.13 Å and 3 Ca at 2.37 to 2.55 Å. At a charge of +1, its nearest Ti (at first 1.93 Å away) moves about 0.1 Å outwards. At a charge of 0, with one unpaired electron and 38% of the atoms' spin on one Ti, its nearest Ti (at first 1.93 Å away) moves about 0.15 Å outwards.", "The study in r²SCAN has these doubts, which the hybrid hasn't tested. A separate search, for the crystal's doping limits, found this defect lower, with a formation energy at the valence-band top of 3.16 eV at a charge of −1, though perhaps on another site. So a stable charge or a level may be missing or wrong here.", "HSE06 often makes so wide a gap too narrow, by a few tenths of an eV or, in the widest, by over 2 eV, so levels may lie further from one edge or both than is given, and one just inside the true gap may be missed."]}, "run_times": {"this_property": ["Our DFT code, r²SCAN single point (18 atoms, 32 k-points): 10 s on 4 vCPUs (AMD EPYC).", "Our DFT code, HSE06 single point (18 atoms, 32 k-points): 2.0 min on 16 vCPUs (AMD EPYC).", "Our DFT code, r²SCAN single point with band energies (18 atoms, 75 k-points, bands at 4 k-points): 7 s on 16 vCPUs (AMD EPYC).", "Our DFT code, r²SCAN DFPT Γ-point phonons, permittivity and Born charges with their ground state (18 atoms, 60 k-points, further k-points of its own for the field's response): 84 s on 16 vCPUs (AMD EPYC).", "pydefect, finite-size charge corrections, 16 runs: 2 to 3 s each on 4 vCPUs, summing to 36 s.", "Its runs, timed or not, include those on the perfect crystal, and the semilocal search for the defect's structures."]}}